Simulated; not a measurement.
{"formula": "Ba7BrClF12", "space_group": "P-6", "property": "refractive index and optical absorption", "method": {"name": "r²SCAN by independent particles, moved to HSE06's gap, without excitons, local fields, phonons or spin–orbit coupling", "program": "dft", "known_error": "In our tests on 54 crystals with direct gaps over 1.2 eV, it missed the refractive index measured below the gap by 3% on average, while Abbe numbers were about a quarter too high, and absorption near the edge was often only half the measured."}, "notes": ["The onsets rest on HSE06's gap, which is too narrow in such halides, and leave out excitons, which lower a real edge and so take back part of that error. In our tests on five, that gap lay from 1.5 eV under the measured edge of absorption to 0.3 above it.", "The remaining notes are on the crystal's structure and ground state.", "The gap of a halide in r²SCAN is typically 25 to 35% too narrow, by our tests."], "caution": "Some of these results are doubtful; see the notes after them.", "values": {"refractive_index_at_long_wavelengths": 1.62, "electronic_permittivity": 2.64, "refractive_index_at_589_nm": 1.64, "birefringence_at_long_wavelengths": 0.004, "birefringence_at_589_nm": 0.004, "abbe_number": 66, "onset_of_direct_absorption_at_1_per_μm_eV": 7.25, "onset_above_band_gap_eV": 0.24, "onset_of_direct_absorption_at_10_per_μm_eV": 8.43, "direct_absorption_at_589_nm_per_μm": 0, "efficiency_of_an_ideal_solar_cell_0.5_μm_thick_by_direct_absorption_percent": 0.0}, "structure": {"cell": {"a": 10.663, "c": 4.204}, "sites": [["Ba", "1a", 0, 0, 0], ["Ba", "3j", 0.4103, 0.1071, 0], ["Ba", "3k", 0.1078, 0.7128, 0.5], ["Br", "1c", "1/3", "2/3", 0], ["Cl", "1f", "2/3", "1/3", 0.5], ["F", "3j", 0.1213, 0.2759, 0], ["F", "3j", 0.4297, 0.3646, 0], ["F", "3k", 0.048, 0.4366, 0.5], ["F", "3k", 0.2138, 0.1144, 0.5]], "relaxed_in": "r²SCAN", "starting_structure": "a calculated one from the Materials Project"}, "ground_state": {"method": "r²SCAN", "program": "dft", "energy_above_hull_meV_per_atom": 3, "magnetic_order": "none"}, "notes_on_the_results": {"notes": ["Every transition is moved up by 0.78 eV, which makes the least direct gap 7.01 eV, as in HSE06. That is also its band gap.", "The transition across r²SCAN's least direct gap, at Γ, is weak: its Kane energy 2|p|²/m is 0.78 eV, as a mean over polarisations (0.00 across c and 2.3 along c). The first transition at that point whose mean Kane energy is 1 eV or more lies 0.83 eV higher.", "Some polarisation reaches 1 per μm at 7.04 eV, and at 7.84 eV all of them do, a spread of 0.81 eV. By axis, it is first reached at 7.84 eV across c and 7.04 eV along c. In between, the strongest absorption falls back to 1.3 per μm, at 7.58 eV.", "Up to 14 eV, the mean ε₂, smoothed by 0.1 eV, has peaks of 2.9 at 9.2 eV and 4.3 at 10.4 eV.", "Spin–orbit coupling, which is left out, narrows the band gap by 0.10 eV, and may move the onsets by as much."]}, "run_times": {"this_property": ["HSE06 single point with band energies (21 atoms, 20 k-points, bands at 4 k-points): 21 s on 16 vCPUs (AMD EPYC).", "r²SCAN single point with independent-particle optics (21 atoms, 63 k-points, 205 bands, k·p interpolation between the k-points): 2.7 min on 4 vCPUs (Intel Xeon).", "r²SCAN single point with independent-particle optics (21 atoms, 63 k-points, 1 k-point for the optics, 88 empty bands): 75 s on 4 vCPUs (Intel Xeon).", "Together these used 21 vCPU-minutes."]}}